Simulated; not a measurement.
{"formula": "LiCoO2", "space_group": "R-3m", "property": "the electronic and static permittivities, Born charges and optical vibrations at Γ", "method": {"name": "the dielectric response, starting from the crystal as relaxed in revPBE+D3", "program": "our DFT code", "run_in": "revPBE+D3", "as_run": ["Our DFT code calculated the response to a field and the vibrations at Γ by perturbation theory in revPBE+D3, for the relaxed crystal."], "by_quantity": ["birefringence: revPBE+D3, of the electrons alone, at long wavelengths; in size", "refractive index: revPBE+D3, of the electrons alone, at long wavelengths"], "in_general": "Perturbation theory gives the electronic permittivity and, except in most magnets, the Born charges. Where it can't take the ground state's functional, another stands in. Harmonic vibrations give the ions' part. Against measurements, r²SCAN's electronic permittivity was typically 5% off (HSE06's 2%), at worst 31% high or 66% low, and the top frequency 3%. Across 120 crystals, r²SCAN's static permittivity was typically 4% off below 20, and 21% above. Our DFT code gives the electrons' response and force constants. A repeat uses VASP. Our own scripts take slopes where runs give only forces or Berry phases, impose symmetry and sum rules, find the modes, and apply Gonze and Lee's formulas.", "caveats": ["In our tests r²SCAN's ε∞ was 7% above measurement in GaAs, but 29% in Cu₂O, whose band edge has d states."]}, "notes": ["Our DFT code calculated the response to a field and the vibrations at Γ by perturbation theory in revPBE+D3, for the relaxed crystal."], "caution": "Some of these results are doubtful; see the notes after them.", "values": {"electronic_permittivity": 8.11, "static_permittivity": 15.1, "refractive_index": 2.848, "birefringence": 0.976, "lowest_optical_vibration_at_Γ_in_cm⁻¹": 267, "highest_vibration_at_Γ_without_the_longitudinal_shift_in_cm⁻¹": 591, "highest_vibration_at_Γ_with_the_longitudinal_shift_in_cm⁻¹": 642}, "structure": {"cell": {"a": 2.823, "c": 13.741}, "sites": [["Li", "3a", 0, 0, 0], ["Co", "3b", 0, 0, 0.5], ["O", "6c", 0, 0, 0.2409]], "relaxed_in": "revPBE+D3", "starting_structure": "a measured one from the Crystallography Open Database"}, "notes_on_the_results": {"notes": ["Electronic permittivity ε∞, with the ions held: 9.83 in the plane of a and b and 4.66 along c, with a mean of 8.11. Well below the gap and above the vibrations, the mean gives a refractive index of 2.848, and the birefringence is 0.976, with the lower index for a field along c. In revPBE+D3, whose gaps are usually too narrow, the least direct gap is only 1.15 eV, so the index and the figures that follow from it may be too large. In our tests r²SCAN's ε∞ was 7% above measurement in GaAs, but 29% in Cu₂O, whose band edge has d states.", "Born charges in e, as means over directions: Li +1.37 (principal values +1.19, +1.19 and +1.73), Co +2.22 (principal values +1.00, +2.83 and +2.83), O −1.80 (principal values −2.01, −2.01 and −1.36).", "Static permittivity, with the ions free and the cell held: 17.4 in the plane of a and b and 10.6 along c, with a mean of 15.1. Of the 7.01 that the ions add to the mean, 2.51 comes from the vibration at 267 cm⁻¹ (kinetic energy 92% Li), 2.51 from that at 529 cm⁻¹ (66% O and 33% Co) and 1.91 from that at 416 cm⁻¹ (82% Li and 18% O). The polar vibrations' mean frequency, weighted by what each adds and taken over inverse squares, is 356 cm⁻¹.", "Optical vibrations at Γ, without the longitudinal shift, in cm⁻¹: 267* (×2), 416*, 467 (×2), 529* (×2), 533*, 591. Those marked * are infrared-active. The lowest one's kinetic energy is 92% Li, and the highest one's 100% O. With the field that a long polar wave brings, the highest frequency in any direction is 642 cm⁻¹, and that vibration's kinetic energy is 47% O and 45% Li."], "on_the_method": {"caveats": ["In revPBE+D3, whose gaps are usually too narrow, the least direct gap is only 1.15 eV, so the index and the figures that follow from it may be too large."]}}, "run_times": {"this_calculation": ["Our DFT code, revPBE+D3 DFPT Γ-point phonons, permittivity and Born charges with their ground state (4 atoms, 864 k-points, 864-point k-mesh for the field's response in a reduced basis): 37 s on 4 vCPUs (AMD EPYC)."]}}